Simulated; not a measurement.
{"formula": "Sr2ZnSbP", "space_group": "P2_1/m", "property": "point defect", "of": {"defect": "C on Sb's site"}, "method": {"name": "HSE06 supercell at one k-point, with the atoms held where r²SCAN+rVV10 left them after a search in PBEsol, and corrected for its size", "program": "VASP 6.6.1, with our DFT code for the band gap and the permittivities, and pydefect 0.10.1 for the correction"}, "notes": ["Charges from +1 to −1 were calculated, in a supercell of 50 atoms whose images lie 11.1 Å apart. There, at one mean-value k-point, away from Γ, VASP relaxed nine defect structures with PBEsol, and then, with r²SCAN+rVV10, the best at each charge that the defect held. A relaxation stops, often at its first step in the second functional, once it is predicted to gain under 4 meV more in the first or 8 meV in the second, and that gain is counted. One that runs out of steps may have up to 50 meV left. The size correction (after Kumagai and Oba) uses a static permittivity of 12.8 to 18.1 by axis.", "Only the nearest neighbours are listed, so longer bonds may be left out.", "A shallow level's depth isn't the hybrid's own, since the model takes its mass and permittivity from the study in r²SCAN.", "The remaining notes are on the crystal's structure and ground state.", "Without spin–orbit coupling, a narrow gap in r²SCAN+rVV10 of a compound of Sb, Te, Hg or Tl can be too wide as well as too narrow."], "caution": "Some of these results are doubtful; see the notes after them.", "values": {"host_band_gap_eV": 0.99, "stable_charges": [0, -1], "transition_levels": [{"charges": "0/-1", "above_valence_band_eV": 0.01, "below_conduction_band_eV": 0.98, "kind": "shallow acceptor"}]}, "structure": {"cell": {"a": 7.528, "b": 4.423, "c": 9.309, "beta": 106.76}, "sites": [["Sr", "2e", 0.1894, 0.25, 0.3951], ["Sr", "2e", 0.2263, 0.25, 0.9698], ["Zn", "2e", 0.5143, 0.25, 0.7379], ["Sb", "2e", 0.6901, 0.25, 0.3018], ["P", "2e", 0.8259, 0.25, 0.8234]], "relaxed_in": "r²SCAN+rVV10", "starting_structure": "a calculated one from the Alexandria database"}, "ground_state": {"method": "r²SCAN+rVV10", "program": "our DFT code", "energy_above_hull_meV_per_atom": 9, "magnetic_order": "none"}, "notes_on_the_results": {"notes": ["VASP then ran HSE06 on two of the defect's structures and on the perfect cell, with the atoms held. Those are the states that were stable in r²SCAN or might become so, and the hybrid hasn't tested any other charge. The valence-band top is the perfect cell's highest level, moved by r²SCAN's step from its k-point to the true top, and the gap of 1.0 eV is HSE06's by our DFT code. These values leave out spin–orbit coupling, which narrows the ground state's gap by 0.03 eV.", "As the Fermi level rises through the gap, the defect's charge goes from 0 to −1. (0/−1) is shallow: no deeper state of its hole was found, and a hydrogen-like model with a calculated band mass of 0.23 free-electron masses binds it by roughly 0.013 eV. No positive state was found to be stable in the gap.", "Counting from the valence-band top, the study from r²SCAN+rVV10's energies, in the same gap, has (0/−1) shallow, about 0.013 eV from the valence-band top by a hydrogen-like model.", "At a charge of −1, it has 2 Zn at 1.98 Å and 3 Sr at 2.92 to 2.98 Å, where Sb had 2 Zn at 2.66 Å and 5 Sr at 3.49 to 3.61 Å (of which 2 Sr are now 3.98 Å away), and lies 0.5 Å off the site, and 2 Zn atoms have moved 0.9 Å towards the defect's site.", "In HSE06 some of the charge is in a band at a charge of 0, so that state is left out.", "These further numbers aren't settled. A state at a charge of 0 isn't counted, since some of the charge is in a band. If it is counted, then by HSE06's own states, at 0 and −1, (0/−1) lies 0.13 eV inside the valence band. The energy of so spread a hole depends on the cell. At its one k-point, the perfect crystal's highest filled level lies 0.43 eV below the valence-band top, and the hole gains up to 0.09 eV by exchange with itself."], "on_the_method": {"known_error": "Only two deep acceptors' levels were checked, which were 0.06 and 0.13 eV deeper than measured."}}, "run_times": {"this_property": ["Our DFT code, r²SCAN single point, 2 runs (10 atoms): 16 s (36 k-points) and 20 s (140 k-points) on 4 vCPUs (AMD EPYC).", "Our DFT code, r²SCAN single point with band energies (10 atoms, 72 k-points, bands at 134 k-points): 14 s on 16 vCPUs (AMD EPYC).", "Our DFT code, r²SCAN single point with band energies, 2 runs (10 atoms, 72 k-points): 12 s (bands at 16 k-points) and 14 s (bands at 15 k-points) on 4 vCPUs (AMD EPYC).", "Our DFT code, HSE06 single point with band energies (10 atoms, 48 k-points, bands at 1 k-point): 1.7 min on 16 vCPUs (Intel Xeon).", "Our DFT code, r²SCAN single point with band energies (10 atoms, 72 k-points, bands at 4 k-points): 16 s on 4 vCPUs (Intel Xeon).", "Our DFT code, r²SCAN DFPT Γ-point phonons, permittivity and Born charges with their ground state (10 atoms, 72 k-points, 216-point k-mesh for the density and further k-points of its own for the field's response): 2.6 min on 16 vCPUs (Intel Xeon).", "pydefect, finite-size charge corrections, 13 runs: 2 to 4 s each on 4 vCPUs, summing to 32 s.", "Its runs, timed or not, include those on the perfect crystal, and the semilocal search for the defect's structures."]}}